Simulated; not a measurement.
{"formula": "Sr2GaSbS5", "space_group": "Cmc2_1", "property": "phonon spectrum", "method": {"name": "harmonic phonons by finite displacements in r²SCAN", "program": "Our DFT code for the forces and phonopy 4.13 for the interpolation, with our own scripts for the force constants and sums", "known_error": "In our tests of r²SCAN, 11 of 136 crystals with a measured structure had an imaginary mode, and in 7 crystals whose lowest mode was at 20i to 73i cm⁻¹, VASP's lay within 9 cm⁻¹ of it."}, "notes": ["The force constants are from frozen waves at 6 distinct wavevectors, on a superlattice that is at least 7 Å across.", "The LO–TO splitting is from Born charges and ε∞ found by perturbation theory in our DFT code with r²SCAN.", "The optical frequencies at Γ are without the shift of the longitudinal modes.", "The zone's boundary is listed only where a wave doubles the cell.", "The dispersion's lines are in the reciprocal axes of the conventional cell, and run from Γ up to the wave that doubles the primitive cell. A point with * is interpolated, which is least sure for the lowest branches, and can make a real mode imaginary. At ζ = 0 the longitudinal modes have their shift for that direction. On a superlattice under 10 Å across, a low mode with * can be off by half or more, as one was in our test of HfVGe.", "A negative frequency is an imaginary one.", "Wavevectors q are in the reciprocal axes of the conventional cell. After ≡ comes the shortest equivalent one.", "The values leave out spin–orbit coupling.", "The remaining notes are on the crystal's structure and ground state.", "The gap in r²SCAN is typically 20 to 30% too narrow, by our tests."], "caution": "Some of these results are doubtful; see the notes after them.", "values": {"has_imaginary_modes": true, "most_imaginary_frequency_cm-1": -44, "most_imaginary_at": "q = (1, 0, 0) ≡ (0, 1, 0)", "highest_frequency_cm-1": 384, "optical_frequencies_at_gamma_cm-1": [-42, -25, 39, 60, 64, 70, 77, 79, 80, 83, 84, 85, 86, 95, 96, 98, 101, 109, 114, 116, 119, 141, 146, 157, 160, 180, 182, 182, 186, 186, 187, 193, 198, 206, 209, 219, 221, 245, 250, 252, 265, 276, 277, 299, 304, 317, 320, 327, 332, 368, 383], "highest_longitudinal_frequency_at_gamma_cm-1": 384, "frequencies_at_zone_boundary_cm-1": {"q = (1, 0, 0) ≡ (0, 1, 0)": [-44, -23, 38, 39, 49, 50, 50, 60, 68, 72, 72, 76, 82, 85, 88, 89, 97, 101, 102, 108, 111, 113, 117, 118, 131, 151, 158, 160, 181, 184, 184, 186, 190, 193, 193, 201, 205, 210, 228, 233, 242, 250, 251, 265, 276, 277, 301, 307, 320, 323, 339, 351, 368, 384], "q = (1/2, 1/2, 1/2)": [-44, -44, 69, 69, 75, 75, 84, 84, 89, 89, 95, 95, 101, 101, 105, 105, 120, 120, 121, 121, 130, 130, 138, 138, 155, 155, 165, 165, 173, 173, 188, 188, 203, 203, 212, 212, 224, 224, 228, 228, 234, 234, 241, 241, 287, 287, 299, 299, 311, 311, 319, 319, 362, 362], "q = (1/2, 1/2, 0)": [-43, -41, 69, 70, 72, 77, 81, 84, 89, 90, 93, 97, 98, 104, 105, 107, 117, 119, 126, 126, 131, 132, 136, 138, 143, 149, 164, 168, 175, 176, 187, 190, 204, 205, 210, 213, 224, 224, 227, 230, 231, 236, 238, 244, 287, 288, 297, 301, 311, 312, 317, 320, 362, 362], "q = (0, 0, 1/2)": [-33, -33, 29, 29, 43, 43, 51, 51, 64, 64, 78, 78, 82, 82, 95, 95, 96, 96, 105, 105, 111, 111, 120, 120, 144, 144, 158, 158, 182, 182, 184, 184, 190, 190, 199, 199, 208, 208, 229, 229, 250, 250, 265, 265, 276, 276, 306, 306, 318, 318, 330, 330, 381, 381], "q = (1, 0, 1/2) ≡ (0, 1, 1/2)": [-32, -32, 37, 37, 57, 57, 59, 59, 66, 66, 75, 75, 85, 85, 94, 94, 95, 95, 104, 104, 109, 109, 113, 113, 142, 142, 159, 159, 180, 180, 183, 183, 192, 192, 205, 205, 208, 208, 228, 228, 247, 247, 257, 257, 276, 276, 304, 304, 323, 323, 340, 340, 379, 379]}, "dispersion_cm-1": {"(ζ, 0, 0)": {"ζ = 0": [-25, 0, 0, 0, 39, 60, 64, 69, 70, 77, 79, 80, 83, 84, 86, 93, 96, 98, 100, 109, 114, 116, 119, 141, 142, 146, 157, 160, 180, 183, 183, 186, 186, 187, 198, 206, 209, 219, 221, 238, 245, 250, 252, 265, 277, 299, 304, 317, 319, 320, 327, 332, 368, 383], "ζ = 1/2*": [-42, -41, 70, 70, 72, 78, 82, 84, 89, 91, 94, 96, 98, 104, 105, 107, 117, 118, 124, 129, 131, 133, 135, 138, 144, 148, 166, 168, 174, 175, 187, 190, 204, 204, 210, 213, 223, 225, 228, 230, 234, 234, 238, 244, 287, 288, 297, 301, 311, 312, 317, 320, 362, 362], "ζ = 1": [-44, -23, 38, 39, 49, 50, 50, 60, 68, 72, 72, 76, 82, 85, 88, 89, 97, 101, 102, 108, 111, 113, 117, 118, 131, 151, 158, 160, 181, 184, 184, 186, 190, 193, 193, 201, 205, 210, 228, 233, 242, 250, 251, 265, 276, 277, 301, 307, 320, 323, 339, 351, 368, 384]}, "(0, ζ, 0)": {"ζ = 0": [-42, -25, 0, 0, 0, 39, 60, 64, 70, 79, 80, 82, 84, 85, 86, 87, 95, 96, 101, 102, 109, 114, 119, 119, 141, 146, 157, 160, 182, 183, 186, 186, 187, 190, 193, 202, 206, 209, 219, 242, 245, 250, 256, 269, 276, 277, 299, 306, 317, 326, 332, 352, 368, 384], "ζ = 1/2*": [-43, -25, 21, 26, 39, 49, 52, 63, 68, 70, 73, 81, 81, 87, 88, 93, 97, 99, 103, 103, 109, 113, 115, 121, 135, 150, 156, 161, 181, 185, 185, 186, 188, 191, 193, 201, 206, 210, 222, 241, 242, 247, 257, 265, 276, 277, 300, 306, 319, 325, 335, 352, 368, 384], "ζ = 1": [-44, -23, 38, 39, 49, 50, 50, 60, 68, 72, 72, 76, 82, 85, 88, 89, 97, 101, 102, 108, 111, 113, 117, 118, 131, 151, 158, 160, 181, 184, 184, 186, 190, 193, 193, 201, 205, 210, 228, 233, 242, 250, 251, 265, 276, 277, 301, 307, 320, 323, 339, 351, 368, 384]}, "(0, 0, ζ)": {"ζ = 0": [-42, -25, 0, 0, 0, 39, 60, 64, 70, 77, 79, 80, 83, 84, 85, 93, 95, 98, 101, 109, 110, 114, 116, 125, 144, 146, 157, 160, 180, 182, 183, 186, 187, 193, 198, 200, 206, 209, 221, 237, 247, 252, 264, 265, 276, 277, 304, 307, 317, 320, 327, 333, 378, 383], "ζ = 1/4*": [-39, -27, 15, 22, 27, 38, 59, 61, 65, 71, 79, 80, 81, 84, 89, 94, 97, 98, 100, 110, 110, 111, 117, 124, 144, 145, 158, 159, 180, 183, 183, 185, 188, 192, 198, 199, 207, 209, 223, 234, 248, 251, 264, 265, 276, 277, 304, 307, 317, 319, 328, 332, 379, 383], "ζ = 1/2": [-33, -33, 29, 29, 43, 43, 51, 51, 64, 64, 78, 78, 82, 82, 95, 95, 96, 96, 105, 105, 111, 111, 120, 120, 144, 144, 158, 158, 182, 182, 184, 184, 190, 190, 199, 199, 208, 208, 229, 229, 250, 250, 265, 265, 276, 276, 306, 306, 318, 318, 330, 330, 381, 381]}}, "density_of_states": {"bin_width_cm-1": 20, "percent_of_modes": [0, 2, 4, 9, 10, 10, 8, 5, 6, 7, 8, 8, 4, 1, 5, 6, 3, 0, 3, 0], "percent_imaginary": 1.3}, "mean_frequency_cm-1": null, "zero_point_energy_meV_per_atom": null, "vibrational_entropy_J_per_K_mol_atoms": null, "isochoric_heat_capacity_J_per_K_mol_atoms": null}, "structure": {"cell": {"a": 3.949, "b": 17.59, "c": 12.548}, "sites": [["Sr", "4a", 0, 0.1132, 0], ["Sr", "4a", 0, 0.1268, 0.3528], ["Ga", "4a", 0, 0.452, 0.2653], ["Sb", "4a", 0, 0.202, 0.6461], ["S", "4a", 0, 0.0153, 0.6749], ["S", "4a", 0, 0.2858, 0.0006], ["S", "4a", 0, 0.3249, 0.3078], ["S", "4a", 0, 0.3405, 0.6745], ["S", "4a", 0, 0.4917, 0.9253]], "relaxed_in": "r²SCAN", "starting_structure": "a calculated one from the Alexandria database"}, "ground_state": {"method": "r²SCAN", "program": "our DFT code", "energy_above_hull_meV_per_atom": 31, "magnetic_order": "none"}, "notes_on_the_results": {"notes": ["There are imaginary modes at 6 of the 6 wavevectors that were calculated. The lowest calculated mode is 44i cm⁻¹ at the zone-boundary point q = (1, 0, 0) ≡ (0, 1, 0). It has 63% of its kinetic energy on Sb and 35% on S, and moves the atoms mostly along a. S moves furthest. So the crystal would distort at 0 K, unless zero-point motion prevents it. Heat can make such a structure stable, which harmonic phonons can't show.", "The sums over the modes don't count as values, since they need every mode to be real. With every imaginary mode, which is 1.3% of all, taken as a real one of the same size, the sums over the zone give a mean frequency of 173 cm⁻¹, a zero-point energy of 32.3 meV per atom, and at 298 K an entropy of 34.4 and a heat capacity of 23.2 J/(K·mol of atoms). The lowest gap in the spectrum runs from 269 to 276 cm⁻¹."]}, "run_times": {"this_property": ["Our DFT code, r²SCAN single point (18 atoms, 80 k-points): 58 s on 4 vCPUs (AMD EPYC).", "Our DFT code, r²SCAN single point, 144 runs: from 11 s (18 atoms, 80 k-points) to 50 s (36 atoms, 40 k-points) on 16 vCPUs (AMD EPYC), summing to 78 min.", "Our DFT code, r²SCAN DFPT permittivity and Born charges with their ground state (18 atoms, 40 k-points, further k-points of its own for the field's response): 58 s on 16 vCPUs (AMD EPYC).", "phonopy, phonon spectrum and thermal properties from given force constants (18 atoms): 3 s on 4 vCPUs (AMD EPYC).", "phonopy, phonon density of states from given force constants (18 atoms): 2 s on 4 vCPUs (AMD EPYC).", "phonopy, phonon dispersion from given force constants (18 atoms): 2 s on 4 vCPUs (AMD EPYC).", "Together these used 21 vCPU-hours."]}}